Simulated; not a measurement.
{"step": "CH3OH* → CH3O* + H*", "face": "Al₃Ta(110)", "about": "Part of a network of reactions for the thermal atomic layer deposition of Al3Ta on itself. The slab was cut from the crystal at rev-vdW-DF2's lattice (a = 3.846, c = 8.550 Å), and is 8.1 Å thick, with its lowest 57% of atoms held and Al outermost. In rev-vdW-DF2 it had the lowest surface energy of 23 endings of 9 low-index faces that aren't polar, each in its smallest cell, at chemical potentials midway between those of the film's equilibria with its two neighbouring solids. In rev-vdW-DF2's tests of this slab with Cl, CO and an adatom, a finer k-mesh than the energies' moved an energy of adsorption by up to 0.01 eV (0.7%), a wider cell (where the site was the same) by 0.01 eV (0.6%), and more held layers by 0.04 eV (2.3%), where the percentages are of those energies' mean size.", "method": "Plane-wave PAW DFT in our DFT code. rev-vdW-DF2 made the structures and vibrations, from starts that learned potentials proposed, and r²SCAN+rVV10, optB88-vdW and RPBE are single points on those structures. optB88-vdW is close kin to rev-vdW-DF2, so their agreement shows little, and RPBE has no dispersion, so it binds large fragments too weakly. A star marks what is adsorbed. Each fragment is alone in its cell on a clean face, where a film that grows is crowded and rough. Energies are electronic, with no zero-point energy unless they say so. The slab is Al66Ta18, with its lowest 48 atoms held, in a cell of 1.40 nm² by 25 Å, with a dipole correction. Its k-mesh is 2×2 shifted for structures and 3×3 for energies, which are extrapolated from a Gaussian smearing of 0.2 eV. Each energy had a search for lower electronic states. rev-vdW-DF2's also tested for a magnet, and the other methods have spin only where it found one. Wavenumbers are with the slab held still, so by the reduced mass the stretch of a bond to one of its atoms is too low, by up to about half where that atom is much the lighter. Reactants and products are each at their lowest found, and apart, from runs that aren't among those timed here. Free molecules and solids were relaxed in rev-vdW-DF2 too, in cells and meshes of their own, and each method has one cutoff for them and the slab. Atoms count as bonded within 1.22 times the sum of their covalent radii plus 0.1 Å, and hollows of different stacking aren't told apart.", "search": "The learned potential PET-MAD began 18 scans and 40 guesses with the bonds half made, and refined the lowest, which it also tried at 24 other places. Another learned potential climbed from 32 copies of the lowest tops. DFT tried 3 of the lowest paths, and a lower one may exist. Moves between sites and conformers are taken to be faster than the step. One calculator jumped between all these structures, which is the likely cause of any warning on its trajectory's energy.", "known_errors": ["Against 15 barriers of small molecules on Ru, Rh, Ir and NiAl, derived from measurements (three are those of functionals that match molecular beams, one of them RPBE), the mean absolute error was 0.41 eV (46% of the mean size) in rev-vdW-DF2, 0.50 (55%) in r²SCAN+rVV10, 0.35 (39%) in optB88-vdW and 0.16 (18%) in RPBE. On average rev-vdW-DF2 put the 7 from the gas 0.56 eV (77%) too low, the 5 splittings on the surface 0.29 eV (31%) too low and the 3 recombinations 0.28 eV (22%) too high. In rev-vdW-DF2, 29 differences between them of over 0.2 eV (0.87 on average) were 58% off, and 86% had the right sign. So rev-vdW-DF2 missed our pass mark (0.2 eV and 25%, with differences under 50% off and 85% right in sign). RPBE met it. Trends between faces are barely tested. No measured case had a halogen, a precursor or a large ligand, or was on Mo or a silicide.", "A random 162 steps were searched again on PET-MAD alone, about three times as hard and from another seed. In rev-vdW-DF2 its top was over 0.1 eV lower (about 14% of a typical barrier) in 24, and that much higher in 11. Only 10 of the lower ones were converged saddles that lead to the products, and those were at most 0.5 eV lower.", "As a test of the program alone, VASP made r²SCAN+rVV10 single points on the same structures for 1099 steps of smaller fragments without spin. Its barriers differed from our DFT code's by a mean 0.004 eV (0.6% of their mean size), and by at most 0.03."], "outcome": "The top is a saddle that was converged on DFT's forces, with a negative curvature along its mode. DFT relaxations from its two sides gave the structures before and after it. Those could stop at 0.05 eV/Å, so either may be a shelf and no true minimum.", "top_above_the_reactants_eV": {"rev-vdW-DF2": 0.48, "r²SCAN+rVV10": 0.55, "optB88-vdW": 0.49, "RPBE": 0.59, "range": "0.11 eV, 21% of their mean size (0.07 eV without RPBE)"}, "top_above_the_free_molecule_eV": {"rev-vdW-DF2": -0.26, "r²SCAN+rVV10": -0.28, "optB88-vdW": -0.27, "RPBE": 0.3, "range": "0.58 eV, 209% of their mean size (0.02 eV without RPBE)", "signs": "differ, but only by RPBE's"}, "reaction_energy_eV": {"rev-vdW-DF2": -0.81, "r²SCAN+rVV10": -0.79, "optB88-vdW": -0.91, "RPBE": -0.66, "range": "0.25 eV, 32% of their mean size (0.12 eV without RPBE)", "signs": "agree"}, "rates": {"about": "By transition-state theory, at kT/h over the highest in free energy of the top and the two sides, with no tunnelling, diffusion or count of equivalent paths. Where two fragments meet, a constant is per site, and is to be multiplied by both coverages. The adsorbate's atoms vibrate harmonically on a rigid slab, with imaginary modes and those under 50 cm⁻¹ raised to that, which understates the entropy of what is loosely bound.", "°C": [200, 300, 400], "forward": {"rev-vdW-DF2_zero_point_change_to_the_top_eV": -0.2, "rev-vdW-DF2_prefactor_over_the_top_at_300_°C_per_s": "3.5e+12", "log10_rate_constant_per_s": {"rev-vdW-DF2": [9.5, 10.1, 10.5], "r²SCAN+rVV10": [8.8, 9.5, 10.0], "optB88-vdW": [9.4, 10.0, 10.4], "RPBE": [8.3, 9.1, 9.7], "range": [1.2, 1.0, 0.8], "range_without_RPBE": [0.7, 0.6, 0.5]}}, "backward": {"rev-vdW-DF2_zero_point_change_to_the_top_eV": -0.05, "rev-vdW-DF2_prefactor_over_the_top_at_300_°C_per_s": "1.2e+13", "log10_rate_constant_per_s": {"rev-vdW-DF2": [-0.3, 2.1, 3.8], "r²SCAN+rVV10": [-0.7, 1.8, 3.5], "optB88-vdW": [-1.3, 1.2, 3.0], "RPBE": [0.3, 2.5, 4.2], "range": [1.6, 1.3, 1.2], "range_without_RPBE": [1.0, 0.9, 0.8]}}, "from_the_gas": {"about": "Of an ideal gas that is trapped at every collision, and then either leaves or takes this step, on 15 sites a nm².", "collisions_per_site_and_s_at_10_Pa": [14000.0, 13000.0, 12000.0], "log10_chance_per_collision": {"rev-vdW-DF2": [-0.1, -0.3, -0.5], "r²SCAN+rVV10": [-0.1, -0.2, -0.4], "optB88-vdW": [-0.1, -0.3, -0.5], "RPBE": [-5.4, -4.9, -4.6], "range": [5.3, 4.7, 4.2], "range_without_RPBE": [0.0, 0.1, 0.1]}}}, "in_rev-vdW-DF2": {"apart": {"CH3OH*": "O to 1 Al", "CH3O*": "O to 2 Al", "H*": "H to 2 Al"}, "along_the_path": {"before": {"eV_against_the_top_on_the_structures_mesh": -0.49, "parting_O5–H6_Å": 0.99, "bonded": "O to 1 Al"}, "top": {"eV_against_the_top_on_the_structures_mesh": 0.0, "parting_O5–H6_Å": 1.32, "bonded": "O to 1 Al; H to 1 Al"}, "after": {"eV_against_the_top_on_the_structures_mesh": -1.41, "parting_O5–H6_Å": 2.31, "bonded": "O to 2 Al; H to 1 Al and 1 Ta"}}, "at_the_top": {"bonds_to_the_slab_Å": {"O5–Al(s)": [1.88], "H6–Al(s)": [2.02]}, "own_bonds_Å": {"C1–H2": 1.11, "C1–H3": 1.1, "C1–H4": 1.1, "C1–O5": 1.44}, "bader_charge_e": -0.77, "bader_charges_e": {"C1": 0.46, "H2": 0.0, "H3": 0.02, "H4": 0.02, "O5": -1.23, "H6": -0.04}, "work_function_eV": {"clean": 4.01, "with_it": 3.81}, "largest_move_of_a_slab_atom_Å": 0.15, "wavenumbers_cm-1": "1272i 71 99 105 179 215 393 661 974 1082 1134 1180 1402 1429 1438 2888 2972 3013", "structure_Å": "C1 0.00 0.00 2.74; H2 0.39 -0.93 2.28; H3 -0.63 -0.25 3.60; H4 0.85 0.62 3.06; O5 -0.79 0.72 1.78; H6 -1.50 0.03 0.92; Al(s) -0.18 1.32 0.10"}}, "notes": ["No barrier was sought between the gas and its adsorbed state."], "run_times": ["a search for a fragment's poses with the learned potential PET-MAD (90 atoms): 195 s on 16 vCPUs (AMD EPYC).", "a search for a step's saddles with the learned potential PET-MAD (90 atoms): 975 s on 16 vCPUs (AMD EPYC).", "rev-vdW-DF2 search for a saddle and its ends in our DFT code, with the learned potential PET-MAD choosing the steps (90 atoms): 4,508 s on 16 vCPUs (Intel Xeon).", "rev-vdW-DF2 relaxation of a slab in our DFT code (84 atoms): 35 s on 16 vCPUs (AMD EPYC).", "rev-vdW-DF2 single point on a slab in our DFT code, with a search for lower electronic states, 3 runs (84 to 90 atoms): 18 to 330 s each on 16 vCPUs (AMD EPYC, Intel Xeon).", "r²SCAN+rVV10 single point on a slab in our DFT code, with a search for lower electronic states, 2 runs (84 to 90 atoms): 126 to 131 s each on 16 vCPUs (AMD EPYC).", "optB88-vdW single point on a slab in our DFT code, with a search for lower electronic states, 2 runs (84 to 90 atoms): 29 to 103 s each on 16 vCPUs (AMD EPYC, Intel Xeon).", "RPBE single point on a slab in our DFT code, with a search for lower electronic states, 2 runs (84 to 90 atoms): 28 to 52 s each on 16 vCPUs (AMD EPYC).", "searches for saddles and their ends with a learned potential, and not DFT (90 atoms): 6 s on one shared H100.", "rev-vdW-DF2 force constants of an adsorbate by finite differences in our DFT code (90 atoms): 522 s on 16 vCPUs (AMD EPYC)."]}